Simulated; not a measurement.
{"formula": "RbCrVS3", "space_group": "P2_1/m", "property": "refractive index and optical absorption", "method": {"name": "r²SCAN by independent particles, moved to HSE06's gap, without excitons, local fields, phonons or spin–orbit coupling", "program": "dft", "known_error": "We have no test on magnets, and in our tests on 54 other crystals with direct gaps over 1.2 eV, it missed the refractive index measured below the gap by 3% on average."}, "notes": ["HSE06 can open a false gap in a magnetic chalcogenide, pnictide or intermetallic compound of V, Cr, Fe, Co or Ni that is really a metal, or make a real gap far too wide: in one of our tests three times the measured one.", "The onsets share the error of HSE06's gap. In our tests on 44 magnetic insulators of 3d metals, HSE06 missed the measured gap, mostly an edge of absorption, by 0.7 eV on average, and was usually too wide.", "The remaining notes are on the crystal's structure and ground state.", "A non-collinear magnetic order, of which none was calculated, may be lower.", "r²SCAN can choose the wrong magnetic order, or give one to a crystal that really has none."], "caution": "Some of these results are doubtful; see the notes after them.", "values": {"refractive_index_at_long_wavelengths": 3.12, "electronic_permittivity": 9.76, "birefringence_at_long_wavelengths": 1.13, "birefringence_at_589_nm": 0.603, "abbe_number": null, "onset_of_direct_absorption_at_1_per_μm_eV": 1.02, "onset_above_band_gap_eV": 0.79, "onset_of_direct_absorption_at_10_per_μm_eV": 1.37, "direct_absorption_at_589_nm_per_μm": 30, "efficiency_of_an_ideal_solar_cell_0.5_μm_thick_by_direct_absorption_percent": 1.4}, "structure": {"cell": {"a": 8.368, "b": 3.566, "c": 9.468, "beta": 112.5}, "sites": [["Rb", "2e", 0.0018, 0.25, 0.2584], ["Cr", "2e", 0.5622, 0.25, 0.3971], ["V", "2e", 0.5002, 0.25, 0.8636], ["S", "2e", 0.2579, 0.25, 0.6273], ["S", "2e", 0.3219, 0.25, 0.0048], ["S", "2e", 0.6475, 0.25, 0.675]], "relaxed_in": "r²SCAN", "starting_structure": "a calculated one from the Alexandria database"}, "ground_state": {"method": "r²SCAN", "program": "dft", "energy_above_hull_meV_per_atom": 41, "magnetic_order": "antiferromagnetic"}, "notes_on_the_results": {"notes": ["Every transition is moved up by 0.60 eV, which makes the least direct gap 0.87 eV, as in HSE06. The band gap in HSE06 is 0.23 eV, and without phonons nothing is absorbed between the two.", "The transition across r²SCAN's least direct gap is forbidden or nearly so: its Kane energy 2|p|²/m is under 0.01 eV. No transition at that point up to 3.0 eV higher has a mean Kane energy of 1 eV.", "Some polarisation reaches 1 per μm at 1.00 eV, and at 1.35 eV all of them do, a spread of 0.35 eV. The first polarisation lies along b and the last perpendicular to the bc plane, 90° apart.", "Up to 8 eV, the mean ε₂, smoothed by 0.1 eV, has peaks of 12 at 1.7 eV and 6.1 at 4.8 eV.", "Light of 589 nm lies above the direct gap, so the index there is the real part of a complex one, which we haven't tested and which can change fast with the wavelength. The mean index doesn't rise from 656 nm to 486, where it is 2.59 and 2.25, so it has no Abbe number.", "Sunlight (AM1.5G) offers 69.0 mA/cm² above the band gap of 0.23 eV, of which a film 500 nm thick on a mirror, with no reflection at its front, absorbs 48.1 by direct transitions. With only the radiative loss of a perfect absorber with that gap, a film's efficiency would be 1.4%. With so indirect a gap a real film also absorbs with a phonon's help, as silicon does, and could be far more efficient. That is as uncertain as the absorption near the edge.", "The shift exceeds the gap that it corrects, so the strength of the absorption near the edge is uncertain. Where that absorption is strong, the index is uncertain too, even at long wavelengths. In a magnet one shift for all transitions is crude, and those within an ion's own shell, which colour many such crystals, are missing.", "The remaining notes are on the crystal's structure and ground state.", "Against the structure on which the magnetic orders were first compared, the lowest one's relaxation strains the crystal by up to 2.1% and shifts atoms by up to 0.08 Å.", "Calculated moments can open a gap as narrow as this crystal's in one that is really a metal, as r²SCAN's do in TaSe₂, though a real gap may also be wider."]}, "run_times": {"this_property": ["HSE06 single point with band energies (24 atoms, 18 k-points, bands at 10 k-points, spin-polarised): 2.1 min on 16 vCPUs (Intel Xeon).", "HSE06 single point with band energies, 4 runs (24 atoms, 18 k-points, spin-polarised): from 2.0 min (bands at 10 k-points) to 2.3 min (bands at 14 k-points) on 32 vCPUs (Intel Xeon), summing to 8.4 min.", "PBEsol+U single point, 2 runs (24 atoms, 6 k-points, spin-polarised): 14 to 25 s each on 4 vCPUs (Intel Xeon).", "PBEsol+U search for the lowest filling of the orbitals (24 atoms, 6 k-points, spin-polarised, light settings): 6.8 min on 4 vCPUs (Intel Xeon).", "r²SCAN single point with independent-particle optics (24 atoms, 72 k-points, 246 bands, k·p interpolation between the k-points, spin-polarised): 2.8 min on 16 vCPUs (Intel Xeon).", "r²SCAN single point with independent-particle optics (24 atoms, 72 k-points, 1 k-point for the optics, 70 empty bands, spin-polarised): 1.9 min on 16 vCPUs (Intel Xeon).", "Together these used 6.8 vCPU-hours."]}}